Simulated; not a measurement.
{"formula": "LiHoW2O8", "space_group": "P2/c", "property": "lattice thermal conductivity", "of": {"temperature_K": 600}, "method": {"name": "the phonons' Boltzmann equation with three-phonon, four-phonon and isotope scattering, and wave-like tunnelling between branches, on forces from r²SCAN", "program": "Our DFT code, phono3py 4.13 and FourPhonon 1.3, with our own scripts for the force constants", "known_error": "In our tests near 300 K, some in PBEsol, crystals that were too anharmonic for this method or had imaginary modes came out at 0.3 to 4 times the measured value."}, "notes": ["The crystal is taken as perfectly ordered, and any mixing of its elements on one kind of site, as in a solid solution, would usually lower the conductivity, and greatly if their masses differ widely.", "An element's sites are numbered in the order in which the structure lists them.", "Wavevectors q are in the reciprocal axes of the conventional cell.", "Our tests of these vibrations against measurement had no crystal with a partly filled 4f shell in the core.", "The values leave out spin–orbit coupling.", "The remaining notes are on the crystal's structure and ground state.", "Ho is calculated as trivalent, with its 4f electrons held in the core, so their moment and levels are left out. Its PAW file is pslibrary's, regenerated with an added f projector that was set by agreement with VASP.", "The gap in r²SCAN is usually too narrow, but the 4f levels that are left out, above all Pr's and Tb's, can really lie inside a wide gap, and make the real one narrower still.", "The ground state's values with spin–orbit coupling are our DFT code's without it, plus the changes that VASP finds in r²SCAN, since our DFT code can't add it with our PAW files that hold 4f electrons in the core."], "caution": "Some of these results are doubtful; see the notes after them.", "structure": {"cell": {"a": 4.976, "b": 5.842, "c": 10.849, "beta": 113.82}, "sites": [["Li", "2e", 0, 0.2615, 0.25], ["Ho", "2f", 0.5, 0.6925, 0.25], ["W", "4g", 0.2658, 0.1813, 0.0176], ["O", "4g", 0.1483, 0.1085, 0.5955], ["O", "4g", 0.2268, 0.373, 0.1364], ["O", "4g", 0.2867, 0.3692, 0.8919], ["O", "4g", 0.3527, 0.0864, 0.3863]], "relaxed_in": "r²SCAN", "starting_structure": "a calculated one from the Materials Project"}, "values": {"conductivity_W_per_m_K": null}, "ground_state": {"method": "r²SCAN", "program": "our DFT code", "energy_above_hull_meV_per_atom": 0, "magnetic_order_without_4f_moments": "none"}, "notes_on_the_results": {"notes": ["The conductivity isn't settled, since at 600 K the calculated widths of its phonons are on average 11.8% of their frequencies, and we trust this perturbation theory only up to 8%. The fitted force constants give no imaginary phonon.", "The solution itself came to 1.16 W/(m K), as a mean over directions. That and the figures below may be far off, and count as no values. In our tests, crystals that were too anharmonic mostly came out at 0.4 to 0.9 times their measured conductivities, but CuI at 4 times. The force constants were fitted to the forces in 70 randomly displaced supercells, with Born charges found by perturbation theory in our DFT code with r²SCAN.", "By direction, the solution came to 1.38 W/(m K) along a, 0.92 along b and 1.24 along c, and its principal values are 0.92, 1.19 and 1.39. The lowest lies along b.", "The heat capacity is 3.14 MJ/(m³ K). In displacements as large as classical thermal motion's, the cubic forces are 20% of the harmonic ones. The strongest bonds set that figure, which says little of a loosely held atom. Over all the modes, most of which carry little heat, the phonons' widths are on average 11.8% of their frequencies. Four-phonon collisions make 21% of the scattering of those that carry the heat.", "Half of the heat is carried by phonons below 90 cm⁻¹, and nine tenths below 808, in a spectrum that reaches 931. Half is carried by free paths of over 1.0 nm, in modes that hold 4.2% of the heat capacity. Half is carried by phonons that are faster than 2.0 km/s, and half by those that live longer than 0.64 ps. These medians follow whichever modes still carry the heat, so more scattering can raise them.", "By frequency, in steps of 100 cm⁻¹ from zero, the shares of the heat are 53, 16, 5, 4, 2, 2, 4, 4 and 10%, with 1% above 900. By branch, counted from the lowest at each wavevector, the first 6 carry 6, 15, 10, 9, 5 and 4%, and the other 66 together 51%.", "These are the 8 modes with the largest shares of the heat on this mesh of 315 wavevectors, each with its number of equivalent wavevectors, its frequency, speed and lifetime, and their joint share: branch 2 at q = (0, 1/7, 0), ×2, 23 cm⁻¹, 2.6 km/s, 9.9 ps, 2.5%; branch 4 at q = (1/9, 0, 0), ×2, 42 cm⁻¹, 4.8 km/s, 2.1 ps, 1.7%; branch 4 at q = (1/9, 0, −1/5), ×2, 41 cm⁻¹, 4.8 km/s, 2.2 ps, 1.7%; branch 3 at q = (1/9, 0, 0), ×2, 23 cm⁻¹, 2.9 km/s, 6.0 ps, 1.7%; branch 2 at q = (0, 0, 1/5), ×2, 15 cm⁻¹, 2.2 km/s, 9.8 ps, 1.3%; branch 2 at q = (1/9, 1/7, −1/5), ×4, 32 cm⁻¹, 2.7 km/s, 2.9 ps, 1.2%; branch 4 at q = (0, 0, 1/5), ×2, 35 cm⁻¹, 4.5 km/s, 2.1 ps, 1.2%; branch 1 at q = (0, 1/7, 1/5), ×4, 19 cm⁻¹, 2.6 km/s, 2.7 ps, 1.1%. The modes nearest Γ also stand for the longer waves that the mesh misses, so their shares, and those of the lowest frequencies, depend on the mesh. The four-phonon rates are sampled at random, so the lifetime and share of a mode that is scattered mostly that way can be far off.", "It would be 17% higher without four-phonon scattering, the same with one isotope of each element, and the same by relaxation times, which treat every collision as resisting the flow. Tunnelling between modes gives 58% of it, or 0.67 W/(m K), which is left out of the shares of the heat above. Our own correction for the longest sound waves, which phono3py's mesh samples poorly, gives 3% of the conductivity. In grains of 100 nm, whose walls scatter every phonon, it is 1.15 W/(m K), or 99% as much. That includes 0.67 W/(m K) of tunnelling, which was calculated again with the walls' scattering added to the modes' widths. Of the heat in those grains, tunnelling aside, half is carried below 94 cm⁻¹ and nine tenths below 810, and the lowest three branches carry 29%. With tunnelling, the conductivity within such a grain is 1.36 W/(m K) along a, 0.90 along b and 1.23 along c. Tunnelling isn't calculated again for the mean values without four-phonon scattering and with one isotope of each element, but is held at 0.67 W/(m K).", "By the fitted force constants, the lowest optical mode at Γ is 17 cm⁻¹, with 48% of its kinetic energy on W, 34% on O (16% on O4 and 13% on O3) and 17% on Ho; and the lowest mode of the waves that double the cell, at q = (0, 1/2, 0), is 24 cm⁻¹, with 54% of its kinetic energy on W, 23% on Ho and 20% on O (11% on O4). Under 40 cm⁻¹ the fit can be off by tens of cm⁻¹, and can hide a weak instability. A mode can be low because its atoms are heavy, so these shares needn't show which atom is held most loosely.", "At 600 K its phonons are strongly damped. Heat then also shifts their frequencies, which is left out, and can change the value by a third or more. The 4f levels of Ho, which scatter phonons and hold heat in a real crystal, are left out.", "A separate calculation of its harmonic spectrum, by frozen waves, found no imaginary mode at its own wavevectors."]}, "run_times": {"this_property": ["Drawing of randomly displaced supercells: 2 s on 4 vCPUs (AMD EPYC).", "Our DFT code, r²SCAN single point, 74 runs: from 10 s (96 atoms, 3 k-points) to 29 s (120 atoms, 4 k-points) on 16 vCPUs (AMD EPYC), summing to 21 min.", "Our DFT code, r²SCAN DFPT permittivity and Born charges with their ground state (24 atoms, 36 k-points): 2.5 min on 16 vCPUs (AMD EPYC).", "phono3py and FourPhonon, phonon Boltzmann transport with three-phonon scattering and randomly sampled four-phonon processes, after a fit of force constants to given forces (24 atoms, 315 three-phonon q-points): 11 min on 16 vCPUs (AMD EPYC).", "Together these used 9.2 vCPU-hours."]}}